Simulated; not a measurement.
{"material": "amorphous SiO₂/largely crystalline HfO₂ with an oxide layer of 50% Ge and 50% La, at 3.6×10¹⁴ cations/cm²", "family": "thinner and thicker dipole layers between amorphous silica and largely crystalline hafnia", "design": {"dopant": "La", "codopant": "Ge", "share": 50, "cations": 4}, "added_cations_1e14_per_cm2": {"Ge": 1.81, "La": 1.81}, "method": "Learned potentials made this structure. NEP89 quenched the two films, and PET-MAD relaxed them, and then, with every mass set to 25 u, melted the middle of the stack at 5000 K, held it at 3200 K for 4.5 ps, cooled it to 1400 K in 9 ps and then to 100 K, and relaxed it. r²SCAN at 500 eV (PAW, Γ point, dipole correction) then relaxed it for up to 12 steps, towards 0.12 eV/Å. Atoms tagged 0 stayed where the potentials put them, and those tagged 2 moved as one body. The undoped stacks' and crystalline oxides' values were calculated beforehand in the DFT code, with the same PAW files. A threshold shift is the vacuum step of a blank, which is the same stack with a layer of HfO₂, less this stack's. The blank's layer has as many cations as this one. What HSE06 adds to the blank is taken from a blank with eight. No cell was tested for whether bonds still join the silica to the hafnia.", "check_against_measurements": "At this dose the method failed its check. With La, Al and Y, mean shifts from the blank were 0.165 V off, where predicting no shift gives 0.166, though the three came out in the measured order. From the stack with no layer, which wasn't the check's zero, they were 0.05 V off. The measured values were interpolated or scaled from other doses, and the other elements and quantities are unchecked at this one. No measured shift was compared for Ge. Measured with La alone, in other stacks: −55 mV for each 10¹⁴/cm² (Suarez-Segovia et al., IEEE Electron Device Letters), and −0.35 V from a cap of unknown dose (Sato et al., VLSI Symposium 2008).", "limits": "There is no silicon channel, gate metal or fixed charge, and the layer was put at the interface by hand. The potentials have no explicit long-range electrostatics. PET-MAD's energies favour large dipoles more than r²SCAN's do, so it probably exaggerates differences between layers. The slab's free faces can set its gap. The melt's height is fixed by an assumed volume for each oxide, which the added thickness mostly repeats.", "note": "This is one small glass. Its step scatters from glass to glass by 0.6 to 1.2 V, depending on the layer, so only the mean of many is a prediction. A state's shares are as the DFT code divides it among the atoms, and another division would give other shares.", "zero_of_the_shifts": "The blank only adds HfO₂ to HfO₂, which should shift nothing, yet its vacuum step lies 0.21 ± 0.05 V from that of the stack with no layer, for an unknown cause. So the zero of these shifts is unsure by about that much, and those from the blank were mostly more negative than the measured ones.", "threshold_shift_of_all_cells_V": {"mean": -0.225, "standard_error": 0.069, "cells": 127, "mean_from_the_stack_with_no_layer": -0.007}, "r2SCAN": {"vacuum_step_hafnia_less_silica_eV": -1.15, "slab_gap_eV": 3.932, "highest_filled_state_shares": {"O": 0.96, "Si": 0.0, "Hf": 0.04, "La": 0.0, "Ge": 0.0}, "lowest_empty_state_shares": {"O": 0.41, "Si": 0.0, "Hf": 0.4, "La": 0.17, "Ge": 0.01}, "threshold_shift_V": 0.858, "largest_force_left_eV_per_angstrom": 0.069, "dopants": {"Ge": {"effective_coordination_number": 3.94, "oxygen_bond_angstrom": 1.751, "share_of_its_oxygens_on_Si": 0.0, "share_of_its_oxygens_on_Hf": 0.86}, "La": {"effective_coordination_number": 5.2, "oxygen_bond_angstrom": 2.426, "share_of_its_oxygens_on_Si": 0.0, "share_of_its_oxygens_on_Hf": 0.91}}, "Si_O_Si_bridges": 45, "oxygens_on_one_Si": 6, "O_O_bonds": 0}, "structure_from_the_learned_potentials": {"cell_angstrom": [10.5, 10.5, 28.0], "elements": "O O O O Si O O Si O Si O Si O O O O O Si Si O O Si Si Si O Si O O O Si O O O Si Si O O O Si O Si O O Si O Si O O Si O O O O O Si O O O O O O Si O Si Si O O O Si O O Si O O Hf O O O O O Hf O Hf Hf O O O Hf Hf O Hf Hf O O Hf Hf O O O O O O O O O Hf O O Hf Hf O O O O O O O Hf O O O Hf Hf Hf O Hf Hf O O O Hf O O O Hf O O O Hf O Hf O Hf O La O O O Ge O O O O Ge La", "tags": "11101010110011101010101001111111010100000111000000000001100111001111000111221212221211212222211111112212122121221211212111211122221221122111212211111111111", "positions_angstrom": [[2.17, 0.394, 14.129], [7.601, 8.305, 9.704], [9.707, 2.448, 12.126], [5.884, 2.443, 5.624], [0.525, 2.896, 11.263], [0.564, 1.267, 5.539], [7.143, 1.594, 12.207], [8.22, 1.629, 8.424], [8.93, 6.043, 9.451], [3.712, 5.363, 10.648], [4.979, 0.571, 7.39], [3.121, 4.092, 7.807], [3.949, 7.75, 18.967], [0.313, 8.917, 10.002], [7.761, 6.782, 14.218], [8.508, 2.124, 5.385], [8.78, 9.113, 11.817], [9.2, 8.319, 6.002], [1.372, 8.04, 9.115], [8.0, 7.351, 5.396], [5.734, 1.003, 9.936], [5.835, 0.018, 8.643], [7.34, 8.537, 11.308], [1.862, 1.843, 8.902], [3.276, 1.653, 5.756], [4.289, 7.798, 9.194], [8.348, 2.171, 9.942], [3.143, 4.894, 9.21], [0.987, 6.482, 9.354], [1.579, 9.392, 13.974], [7.638, 4.131, 11.85], [10.221, 6.923, 11.598], [7.012, 6.582, 7.672], [10.313, 5.917, 10.314], [3.934, 6.487, 6.294], [2.855, 8.362, 9.694], [9.583, 1.3, 7.621], [5.411, 6.386, 5.6], [4.66, 1.943, 6.574], [0.157, 7.94, 5.352], [6.974, 6.236, 6.071], [0.769, 9.24, 12.574], [3.169, 1.89, 9.872], [8.183, 2.669, 11.48], [1.915, 0.639, 7.81], [9.534, 1.0, 6.018], [1.792, 3.168, 7.939], [2.84, 7.321, 5.435], [8.152, 7.243, 8.633], [7.395, 0.229, 8.236], [2.162, 9.77, 5.549], [4.149, 7.168, 7.736], [7.429, 4.682, 5.753], [3.195, 5.057, 6.519], [1.643, 8.293, 5.932], [4.49, 1.409, 12.11], [4.721, 6.604, 10.237], [9.048, 9.944, 5.75], [7.467, 2.858, 7.666], [0.212, 4.415, 10.779], [2.751, 5.888, 11.83], [5.892, 0.762, 11.523], [4.41, 3.12, 7.663], [1.981, 0.748, 6.164], [3.53, 2.494, 11.337], [0.642, 1.912, 9.97], [5.281, 9.064, 9.04], [2.009, 2.734, 12.064], [7.337, 3.072, 6.058], [9.196, 7.953, 7.604], [1.437, 8.235, 7.529], [10.277, 8.562, 11.522], [6.744, 4.22, 14.624], [0.985, 5.121, 17.268], [2.251, 0.452, 22.22], [0.498, 6.85, 22.644], [4.33, 0.515, 18.169], [2.254, 9.698, 20.636], [5.798, 2.792, 16.656], [5.752, 9.706, 20.632], [9.25, 0.453, 22.218], [5.751, 7.179, 20.833], [9.098, 1.58, 18.507], [5.751, 0.456, 22.216], [2.407, 2.261, 16.68], [0.624, 3.344, 14.774], [5.751, 1.929, 20.826], [3.767, 9.214, 17.64], [7.502, 8.292, 21.116], [7.502, 4.41, 22.589], [5.751, 5.705, 22.221], [0.502, 3.038, 21.118], [4.002, 4.409, 22.592], [9.059, 2.335, 16.776], [7.605, 9.448, 17.249], [2.276, 2.248, 14.752], [9.536, 10.186, 17.74], [3.945, 2.843, 19.038], [7.18, 0.514, 18.421], [1.904, 10.204, 17.822], [0.501, 4.408, 22.589], [9.252, 7.174, 20.823], [0.499, 2.316, 18.989], [7.504, 6.852, 22.643], [5.651, 8.47, 17.178], [7.502, 3.042, 21.115], [2.251, 7.171, 20.83], [7.041, 5.959, 17.073], [4.0, 8.29, 21.12], [6.713, 5.552, 13.025], [7.501, 9.66, 22.591], [0.5, 9.658, 22.586], [4.596, 5.414, 17.722], [2.251, 1.921, 20.828], [9.266, 5.099, 16.041], [7.554, 2.944, 19.043], [3.999, 6.851, 22.648], [4.997, 4.413, 15.627], [9.252, 1.924, 20.828], [2.809, 8.319, 13.916], [4.871, 5.806, 13.848], [2.71, 6.112, 17.567], [4.0, 3.042, 21.118], [5.834, 6.885, 18.482], [0.585, 9.14, 15.217], [2.373, 1.617, 18.485], [2.251, 5.702, 22.221], [5.75, 4.457, 20.634], [4.0, 1.601, 22.644], [4.002, 9.659, 22.593], [2.868, 6.383, 13.777], [7.5, 1.603, 22.641], [9.249, 9.702, 20.633], [0.962, 6.058, 14.384], [5.761, 2.028, 18.456], [9.252, 4.451, 20.632], [0.501, 1.599, 22.647], [8.994, 7.811, 16.666], [0.463, 8.896, 17.163], [0.474, 7.578, 18.75], [9.251, 5.704, 22.215], [7.307, 10.418, 15.645], [0.502, 8.287, 21.115], [2.253, 4.45, 20.637], [9.415, 5.931, 18.605], [6.852, 7.139, 11.868], [3.151, 5.509, 15.715], [6.226, 9.689, 11.711], [8.181, 6.462, 15.814], [3.952, 3.188, 14.488], [4.326, 3.929, 11.248], [7.542, 7.828, 18.995], [2.451, 7.904, 16.785], [0.454, 4.885, 15.545], [7.694, 2.087, 15.102]]}, "structure_after_r2SCAN": {"cell_angstrom": [10.5, 10.5, 28.0], "elements": "O O O O Si O O Si O Si O Si O O O O O Si Si O O Si Si Si O Si O O O Si O O O Si Si O O O Si O Si O O Si O Si O O Si O O O O O Si O O O O O O Si O Si Si O O O Si O O Si O O Hf O O O O O Hf O Hf Hf O O O Hf Hf O Hf Hf O O Hf Hf O O O O O O O O O Hf O O Hf Hf O O O O O O O Hf O O O Hf Hf Hf O Hf Hf O O O Hf O O O Hf O O O Hf O Hf O Hf O La O O O Ge O O O O Ge La", "tags": "11101010110011101010101001111111010100000111000000000001100111001111000111221212221211212222211111112212122121221211212111211122221221122111212211111111111", "positions_angstrom": [[2.53, 0.171, 13.907], [7.616, 8.282, 9.733], [9.763, 2.441, 12.142], [5.884, 2.443, 5.624], [0.595, 2.888, 11.271], [0.564, 1.267, 5.539], [7.195, 1.626, 12.172], [8.22, 1.629, 8.424], [8.945, 6.028, 9.419], [3.838, 5.298, 10.624], [4.979, 0.571, 7.39], [3.121, 4.092, 7.807], [4.446, 7.386, 18.777], [0.333, 8.871, 9.98], [8.286, 6.487, 14.033], [8.508, 2.124, 5.385], [8.868, 9.097, 11.83], [9.2, 8.319, 6.002], [1.398, 7.999, 9.107], [8.0, 7.351, 5.396], [5.773, 1.014, 9.929], [5.835, 0.018, 8.643], [7.41, 8.536, 11.343], [1.862, 1.843, 8.902], [3.276, 1.653, 5.756], [4.318, 7.775, 9.201], [8.433, 2.12, 9.929], [3.165, 4.883, 9.215], [1.009, 6.438, 9.318], [1.885, 9.197, 13.814], [7.758, 4.15, 11.639], [10.248, 6.867, 11.568], [7.012, 6.582, 7.672], [10.33, 5.879, 10.274], [3.934, 6.487, 6.294], [2.875, 8.293, 9.72], [9.583, 1.3, 7.621], [5.411, 6.386, 5.6], [4.66, 1.943, 6.574], [0.157, 7.94, 5.352], [6.974, 6.236, 6.071], [0.916, 9.113, 12.518], [3.207, 1.846, 9.807], [8.258, 2.656, 11.432], [1.915, 0.639, 7.81], [9.534, 1.0, 6.018], [1.792, 3.168, 7.939], [2.84, 7.321, 5.435], [8.152, 7.243, 8.633], [7.395, 0.229, 8.236], [2.162, 9.77, 5.549], [4.149, 7.168, 7.736], [7.429, 4.682, 5.753], [3.195, 5.057, 6.519], [1.643, 8.293, 5.932], [4.516, 1.359, 12.062], [4.803, 6.567, 10.203], [9.048, 9.944, 5.75], [7.467, 2.858, 7.666], [0.25, 4.385, 10.756], [2.957, 5.732, 11.899], [5.948, 0.765, 11.512], [4.41, 3.12, 7.663], [1.981, 0.748, 6.164], [3.61, 2.455, 11.249], [0.67, 1.886, 9.989], [5.284, 9.065, 9.05], [2.115, 2.731, 11.993], [7.337, 3.072, 6.058], [9.196, 7.953, 7.604], [1.437, 8.235, 7.529], [10.343, 8.501, 11.508], [7.135, 3.997, 14.426], [1.36, 4.636, 17.2], [2.79, -0.13, 22.047], [1.038, 6.269, 22.471], [4.843, 0.088, 17.851], [2.793, 9.117, 20.462], [6.342, 2.48, 16.509], [6.291, 9.124, 20.459], [9.789, -0.129, 22.045], [6.29, 6.597, 20.66], [9.629, 1.084, 18.319], [6.29, -0.126, 22.043], [2.827, 1.816, 16.522], [1.076, 3.046, 14.604], [6.29, 1.347, 20.653], [4.261, 8.786, 17.392], [8.041, 7.711, 20.943], [8.041, 3.828, 22.416], [6.29, 5.123, 22.048], [1.042, 2.456, 20.945], [4.541, 3.828, 22.419], [9.636, 1.874, 16.611], [8.102, 9.072, 16.908], [2.744, 1.975, 14.611], [10.022, 9.682, 17.595], [4.475, 2.326, 18.872], [7.672, 0.034, 18.18], [2.396, 9.71, 17.709], [1.04, 3.826, 22.416], [9.791, 6.592, 20.65], [1.021, 1.798, 18.836], [8.043, 6.271, 22.47], [6.188, 8.092, 16.988], [8.041, 2.461, 20.942], [2.79, 6.589, 20.657], [7.304, 5.548, 16.721], [4.539, 7.709, 20.947], [6.962, 5.466, 12.959], [8.041, 9.079, 22.418], [1.039, 9.076, 22.413], [4.963, 5.031, 17.635], [2.79, 1.34, 20.655], [9.631, 4.61, 15.898], [8.095, 2.43, 18.867], [4.538, 6.269, 22.475], [5.439, 4.136, 15.561], [9.791, 1.342, 20.655], [3.085, 8.106, 13.719], [5.192, 5.658, 13.934], [3.058, 5.723, 17.515], [4.54, 2.46, 20.944], [6.297, 6.482, 18.258], [0.994, 8.936, 15.129], [2.891, 1.133, 18.304], [2.79, 5.12, 22.048], [6.29, 3.875, 20.461], [4.54, 1.02, 22.471], [4.542, 9.078, 22.42], [3.172, 6.174, 13.838], [8.039, 1.021, 22.468], [9.788, 9.12, 20.46], [1.267, 5.856, 14.468], [6.284, 1.576, 18.244], [9.791, 3.869, 20.459], [1.04, 1.018, 22.474], [9.457, 7.331, 16.5], [0.952, 8.431, 17.003], [1.109, 6.979, 18.513], [9.79, 5.122, 22.042], [7.881, 10.129, 15.379], [1.041, 7.706, 20.942], [2.792, 3.868, 20.464], [9.853, 5.421, 18.461], [6.904, 7.167, 11.956], [3.436, 5.018, 15.666], [6.313, 9.708, 11.718], [8.614, 6.017, 15.619], [4.442, 2.884, 14.411], [4.475, 3.841, 11.13], [8.078, 7.157, 18.835], [2.956, 7.458, 16.529], [0.867, 4.511, 15.478], [8.232, 1.894, 14.931]]}, "run_times": ["melt and quench of 2 cells with the learned potential PET-MAD, 64 runs (155 atoms): 2,180 to 5,433 s each on 4 vCPUs (AMD EPYC, Intel Xeon).", "r²SCAN relaxation, 128 runs (155 atoms): 104 to 811 s each on 16 vCPUs (AMD EPYC, Intel Xeon).", "HSE06 single point, 4 runs (155 atoms): 494 to 588 s each on 16 vCPUs (AMD EPYC)."]}